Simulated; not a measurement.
{"formula": "Ba5V5O14", "space_group": "C2/m", "property": "infrared spectrum", "method": {"name": "PBEsol+U (U = 2.4 eV on V), from the harmonic vibrations at Γ and the Born charges", "program": "dft", "known_error": "In our tests of r²SCAN on 200 measured infrared and Raman lines of 41 crystals, half of the frequencies were within 1.6% and nine in ten within 7%, soft ones worst, but no intensity was compared with a measurement; none of those tests was in PBEsol+U."}, "notes": ["By symmetry, the optical modes are 20Ag + 13Bg, seen in Raman spectra alone; and 14Au + 22Bu, seen in infrared spectra alone.", "The remaining notes are on the crystal's structure and ground state.", "In our tests on oxides, the gap in r²SCAN with a U missed measured ones by 0.5 eV on average, and was about as often too wide as too narrow.", "r²SCAN+U can choose the wrong magnetic order, or give one to a crystal that really has none.", "With a U, an order of the d orbitals can distort a crystal far more than it really does."], "caution": "The crystal's structure or ground state is in some doubt; see the notes after the results.", "values": {"infrared_active_lines": 36, "strongest_line_cm-1": 850, "its_intensity_km_per_mol": 4839, "total_intensity_km_per_mol": 21958, "highest_polar_longitudinal_frequency_cm-1": 906, "lines": [{"frequency_cm-1": -32, "symmetry": "Au (∥ b)", "relative_intensity": 1, "raman_active": false, "kinetic_energy": "Ba 63%, O 35%"}, {"frequency_cm-1": -30, "symmetry": "Bu (⊥ b)", "relative_intensity": 0, "raman_active": false, "kinetic_energy": "Ba 64%, O 35%"}, {"frequency_cm-1": 475, "symmetry": "Bu (⊥ b)", "relative_intensity": 78, "raman_active": false, "kinetic_energy": "O 70%, V 29%"}, {"frequency_cm-1": 482, "symmetry": "Au (∥ b)", "relative_intensity": 39, "raman_active": false, "kinetic_energy": "O 74%, V 26%", "motion": "stretches V–O"}, {"frequency_cm-1": 490, "symmetry": "Bu (⊥ b)", "relative_intensity": 42, "raman_active": false, "kinetic_energy": "O 69%, V 31%", "motion": "stretches V–O"}, {"frequency_cm-1": 583, "symmetry": "Bu (⊥ b)", "relative_intensity": 19, "raman_active": false, "kinetic_energy": "O 79%, V 21%", "motion": "stretches V–O"}, {"frequency_cm-1": 670, "symmetry": "Bu (⊥ b)", "relative_intensity": 22, "raman_active": false, "kinetic_energy": "O 97%", "motion": "stretches V–O"}, {"frequency_cm-1": 740, "symmetry": "Au (∥ b)", "relative_intensity": 30, "raman_active": false, "kinetic_energy": "O 71%, V 29%", "motion": "stretches V–O"}, {"frequency_cm-1": 740, "symmetry": "Bu (⊥ b)", "relative_intensity": 26, "raman_active": false, "kinetic_energy": "O 71%, V 29%", "motion": "stretches V–O"}, {"frequency_cm-1": 850, "symmetry": "Bu (⊥ b)", "relative_intensity": 100, "raman_active": false, "kinetic_energy": "O 70%, V 30%", "motion": "stretches V–O"}], "all_absorbing_lines_cm-1": [-32, -30, 74, 75, 98, 113, 115, 125, 139, 140, 142, 146, 164, 166, 200, 214, 256, 261, 321, 324, 334, 347, 347, 349, 351, 367, 404, 411, 475, 482, 490, 583, 670, 740, 740, 850], "their_relative_intensities": [1, 1, 4, 2, 0, 0, 0, 0, 8, 8, 2, 18, 11, 14, 0, 2, 0, 0, 2, 1, 1, 1, 6, 4, 7, 1, 1, 0, 78, 39, 42, 19, 22, 30, 26, 100]}, "structure": {"cell": {"a": 10.06, "b": 5.773, "c": 12.056, "beta": 90.17}, "sites": [["Ba", "2a", 0, 0, 0], ["Ba", "4i", 0.3331, 0, 0.5701], ["Ba", "4i", 0.3337, 0, 0.2395], ["V", "2c", 0, 0, 0.5], ["V", "4i", 0.0019, 0, 0.2873], ["V", "4i", 0.3324, 0, 0.8689], ["O", "4i", 0.1545, 0, 0.3963], ["O", "4i", 0.1696, 0, 0.816], ["O", "4i", 0.3332, 0, 0.009], ["O", "8j", 0.0761, 0.2268, 0.6016], ["O", "8j", 0.0861, 0.2554, 0.1839]], "relaxed_in": "r²SCAN+U (U = 1 eV on V)", "starting_structure": "a calculated one from the Materials Project"}, "ground_state": {"method": "r²SCAN+U", "program": "dft", "energy_above_hull_meV_per_atom": 3, "magnetic_order": "ferromagnetic", "kind_of_order_is_decided_in_this_method": false}, "notes_on_the_results": {"notes": ["Perturbation theory here doesn't take r²SCAN+U with spin, so the crystal was relaxed again in PBEsol+U, with a U of 2.4 eV on V. These results are for that crystal, and the structure that is given is the one from which it began. The new cell is 2.3% smaller, and its gap on the k-mesh is 0.35 eV.", "The Born charges, as means over directions and each element's atoms, are 3.07 for Ba, 2.55 for V and −2.01 for O.", "The lines are at their harmonic, transverse frequencies, and a negative one is imaginary. Stability away from Γ wasn't calculated. Only some are described one by one, mostly the strongest. Intensities are areas, averaged over directions and for a mole of the formula as it's written. A relative one has the largest as 100. Brackets give the direction of the field that is absorbed. Only the main shares of the kinetic energy are given. A line with no motion named may still stretch bonds.", "The remaining notes are on the crystal's structure and ground state.", "The crystal's structure is within 0.1 Å of space group P-3m1.", "The crystal's relaxation began in space group P-3m1 with 24 atoms in the primitive cell, and didn't keep that symmetry.", "The lowest calculated mixture of competing phases rests on the fitted energy of V, with which that metal's compounds are usually off by 0.1 eV for each of its atoms, and seldom by over 0.3. Alloys and other metal-rich compounds of V are left out in r²SCAN+U, and one of them might lower the mixture.", "The magnetic order is undecided, since the lowest states are too close to rank with confidence."]}, "run_times": {"this_property": ["PBEsol+U single point, 8 runs (24 atoms, spin-polarised): from 10 s (16 k-points, light settings) to 60 s (30 k-points) on 4 vCPUs (AMD EPYC), summing to 3.2 min.", "PBEsol+U single point (24 atoms, 128 k-points, spin-polarised): 20 s on 16 vCPUs (AMD EPYC).", "PBEsol+U search for the lowest filling of the orbitals, 2 runs (24 atoms, 9 k-points, spin-polarised, light settings): 7 s to 2.2 min each on 4 vCPUs (AMD EPYC).", "PBEsol+U relaxation, 2 runs (24 atoms, spin-polarised): 62 s (120 k-points, 2 steps) and 1.8 min (50 k-points, 10 steps) on 16 vCPUs (AMD EPYC).", "PBEsol+U single point with band energies, 2 runs (24 atoms, 120 k-points, spin-polarised): 28 s (bands at 37 k-points) and 53 s (bands at 125 k-points) on 16 vCPUs (AMD EPYC).", "PBEsol+U DFPT Γ-point phonons, permittivity and Born charges with their ground state (24 atoms, 120 k-points, 240-point k-mesh for the field's response in a reduced basis, spin-polarised): 67 min on 32 vCPUs (Intel Xeon).", "Together these used 37 vCPU-hours."]}}